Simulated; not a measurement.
{"reaction": "[Fe(H₂O)₆]³⁺ + CHO₂⁻ ⇌ [Fe(CHO₂)(H₂O)₅]²⁺ + H₂O", "what": "Binding of CHO₂⁻, to give Fe(III) with 1 × formate, at a net charge of +2", "ligand": {"name": "formate", "as_a_neutral_molecule": "CH₂O₂", "SMILES_without_its_movable_protons,_and_with_its_donors_numbered": "[O-:1]C=[O:2]"}, "about": "An equilibrium in water at 25 °C and infinite dilution, of the sort that decides what wet etches, cleans and polishes dissolve and keep in solution. A complex here has one central atom, and is given in its lowest form found, with whatever number of bound waters that has. Ions and ligands are crossed to fill series, so many of these species would really precipitate, polymerise or react further, or form too slowly to be seen, and none of that is considered.", "series": ["Binding of CHO₂⁻, to give M(III) with 1 × formate, at a net charge of +2", "Binding of L, with a charge of −1, to give Fe(III) with 1 × L, at a net charge of +2", "Binding of CHO₂⁻, to give Fe(III) with n × formate, at a net charge of +3 − n"], "method": {"solvent": "There are two models of the water, both inside a continuum. The fuller one gives each solute 12 explicit outer waters, beyond any that are bound to its centre. The other has no outer waters. The continuum has no hydrogen bonds, and hydrates small or highly charged ions too weakly, so without outer waters a reaction that neutralises charge is often too favourable by many powers of ten.", "structures": "The learned potential OrbMol-v2, with a cheap continuum and corrections from DFT, searched the number of bound waters, the donors, the protons' places, the shape and the conformation. The lowest forms were then relaxed in B3LYP-D4 by PySCF, in C-PCM water with SMD's radii, with def2-SVP on H to F, def2-TZVP on heavier atoms (less the main groups' f functions), and diffuse functions on N, chalcogens and halogens. They were ranked by their free energy in ωB97M-V, the main method, less 8 kJ/mol for each bound water, which is our estimate of its gain from outer waters. The lowest was given outer waters, as were any close second and any likely form with one or two more bound waters, which may last only among outer ones. The lowest of those was then taken, by that method and the potential's vibrations, or by DFT's own where those were in doubt. It's used in every method. The model with no outer waters uses the form from which that cluster was begun, which needn't be its own lowest. Except under its clusters, a species is described below as it is with no outer waters.", "outer_waters": "The learned potential searched about 250 arrangements of the outer waters on that form, and B3LYP-D4 relaxed the whole of the likeliest cluster in which the solute keeps its protons and ligands. Its vibrations are from one-sided differences of DFT's forces, less the potential's estimate of their anharmonic error. A solute X has the chemical potential of X(H₂O)₁₂, less that of (H₂O)₁₂ at a twelfth of the liquid's concentration. One minimum so stands for the liquid's many arrangements. Bound waters may come off as it relaxes, which leaves more than 12 outer ones, and those further ones are subtracted at water's own chemical potential. The solute's conformation isn't searched again among the waters, so it may keep an inner hydrogen bond that they would really open. A free ligand, or an ion with only water's ligands, usually has the mean of two or three independent searches. Any CCSD(T) value with outer waters is ωB97M-V's, plus what CCSD(T) changes in the reaction without them, in which each proton is for this counted as H₃O⁺ less H₂O. There is none if a species has another form among the waters.", "free_energies": "All methods share the terms for nuclear motion: a rigid rotor with B3LYP-D4's unscaled harmonic vibrations, from differences of its forces, with Grimme's free-rotor entropy for modes under about 100 cm⁻¹. Small imaginary wavenumbers, which waters' nearly free turns often give, count as real. The terms include the spin's multiplicity and the symmetry number, which for a complex and its clusters is that of its donors on the nearest ideal polyhedron, halved if it's chiral and its ligand isn't. A linear complex has the whole molecule's, if that is larger. Other forms, conformers and orbital degeneracy aren't counted. Solutes are at 1 mol/L, and water is the pure liquid.", "stand_ins": "So it searched again, with a closed-shell element standing in for the centre, for the forms of [Fe(CH₂O₂)(OH)(H₂O)₄]²⁺. DFT relaxed both results with the real element, and the second was taken if it was clearly lower or a new form.", "energies": "Final energies are single points by PySCF, in the def2-TZVPD basis with density fitting, in SMD's continuum of water at 25 °C, with SMD18's radii for Br and I and at least 2 Å for each metal. Elements past Kr have def2's scalar-relativistic core potentials, and there is no other relativity, no spin–orbit coupling and no counterpoise correction. The second continuum is C-PCM, with 1.2 times the van der Waals radii (1.32 Å for H, and at least 2.4 Å for metals) and no surface tensions. The values in a vacuum are on the same structures. There most ions with two or more negative charges don't bind their last electrons, which only the basis holds in. ωB97M-V was repeated in def2-QZVPPD, as a check of the basis. Psi4 repeated ωB97M-V as a second code, with PCMSolver's IEF-PCM on the same spheres, in the median of five tilings. It began from PySCF's orbitals in a small basis, and took from PySCF SMD's surface tensions and any core potentials' integrals. Open shells are unrestricted. Several fillings of the centre's open shell were tried where its levels lie close.", "water": "With outer waters, a water molecule's chemical potential is the step from (H₂O)₁₂ to (H₂O)₁₃, by the means of about 16 searches of each. Without them, it's that of one molecule in the continuum, at 55.34 mol/L.", "properties": "Charges, spins and Wiberg's bond orders are of ωB97M-V's orbitals in SMD, in intrinsic atomic orbitals that are built on the free atoms' Hartree–Fock orbitals. The frontier levels are that calculation's too, where the lowest empty one is often a diffuse state, and the dipole is about the centre of mass.", "tests": "Of 464 species that were searched again with twice the starts, 13 came out over 14 kJ/mol lower with outer waters, which is 2.5 powers of ten in a constant, and 13 as much higher. The largest fall was 25 kJ/mol. Of 925 searches of outer waters on ions that had several, 1 ended over 25 kJ/mol above their middle one, or the lower of two. Such a stray is left out, but wouldn't be noticed in a complex with a ligand, which nearly always has only one. In 189 reactions with no outer waters, ωB97M-V/def2-QZVPPD was 2.9 kJ/mol from the main method on average (4.2% of their free energies' mean size). In 189 reactions with no outer waters, ωB97M-V by Psi4 was 0.9 kJ/mol from the main method on average (1.3% of their free energies' mean size).", "runs": "The runs below include those on rival forms, whose warnings needn't apply to the forms that are used."}, "results": [{"model": "with 12 outer waters", "equation": "[Fe(H₂O)₆]³⁺ + CHO₂⁻ ⇌ [Fe(CHO₂)(H₂O)₅]²⁺ + H₂O", "known_error": "Against 553 binding constants that were measured, or follow from measured constants, ωB97M-V's values with 12 outer waters were 2.5 powers of ten off on average (50% of their mean size), with a mean error of +1.8. The other methods' average misses were: PBE0-D3(BJ) 3.3, r²SCAN-D4 2.9, CCSD(T) 2.5 (on 131). Between like-charged cases that differ only in the ion or the ligand, the 2741 changes were off by 67% of their measured mean size, and 92% of the 1754 of a power of ten or more had the right sign. Within one oxidation state, the 2708 changes were off by 67% of their measured mean size, and 92% of the 1736 of a power of ten or more had the right sign. The check of ωB97M-V, whose marks were 2 powers of ten, 50% and 85%, was missed. For the 270 with a ligand that we class, like this one, as binding by one donor, the mean error was +0.3, with a standard deviation of 1.9. For the 51 with this case's charges, the mean error was +0.3, with a standard deviation of 2.1. For the 19 with this ion, the mean error was +2.4, with a standard deviation of 4.2. For the 4 with this ligand, the mean error was +1.9.", "scatter": "Independent searches of one solute's outer waters scatter by about 6 kJ/mol, which here is a standard deviation of about 1.3 in the value.", "log₁₀ K of binding": {"ωB97M-V": 5.2, "PBE0-D3(BJ)": 5.3, "r²SCAN-D4": 5.4}, "agreement": "The 3 methods agree in sign, and span 0.2, or 4% of ωB97M-V's value. They share the structures and the model of the water, whose errors aren't in that spread."}, {"model": "with no outer waters", "equation": "[Fe(H₂O)₆]³⁺ + CHO₂⁻ ⇌ [Fe(CH₂O₂)(OH)(H₂O)₄]²⁺ + H₂O", "known_error": "Against 553 binding constants that were measured, or follow from measured constants, ωB97M-V's values with no outer waters were 9.3 powers of ten off on average (185% of their mean size), with a mean error of +9.3. The other methods' average misses were: PBE0-D3(BJ) 10.0, r²SCAN-D4 10.1, LC-ωPBE-D3(BJ) 10.4, CCSD(T) 9.1 (on 188). Between like-charged cases that differ only in the ion or the ligand, the 2741 changes were off by 121% of their measured mean size, and 93% of the 1754 of a power of ten or more had the right sign. Within one oxidation state, the 2708 changes were off by 120% of their measured mean size, and 93% of the 1736 of a power of ten or more had the right sign. The check of ωB97M-V, whose marks were 2 powers of ten, 50% and 85%, was missed. For the 270 with a ligand that we class, like this one, as binding by one donor, the mean error was +6.9, with a standard deviation of 5.1. For the 51 with this case's charges, the mean error was +10.5, with a standard deviation of 5.4. For the 19 with this ion, the mean error was +18.2, with a standard deviation of 9.7. For the 4 with this ligand, the mean error was +5.5.", "log₁₀ K of binding": {"ωB97M-V": 12.3, "PBE0-D3(BJ)": 12.8, "r²SCAN-D4": 14.2, "LC-ωPBE-D3(BJ)": 12.6}, "agreement": "The 4 methods agree in sign, and span 1.9, or 15% of ωB97M-V's value. They share the structures and the model of the water, whose errors aren't in that spread.", "in_another_continuum": {"ωB97M-V in C-PCM": 22.2}, "repeats": {"ωB97M-V": 12.32, "ωB97M-V/def2-QZVPPD": 11.98, "ωB97M-V by Psi4": 12.24}}], "free_energy's_parts_kJ_per_mol": {"ωB97M-V energy in a vacuum": -1383.1, "ωB97M-V SMD solvation": 1303.1, "B3LYP-D4 nuclear motion, with spin and symmetry": 9.7, "total with no outer waters": -70.3, "ωB97M-V change to the model with outer waters": 40.4, "total with 12 outer waters": -30.0}, "species": [{"species": "[Fe(H₂O)₆]³⁺", "spin": "sextet", "spins_tried": ["sextet"], "ωB97M-V_⟨S²⟩": 8.754, "coordination_number": 6, "shape": "octahedral", "bonds_to_the_centre": [{"donor": "H₂O", "B3LYP-D4_lengths_Å": [2.031, 2.032, 2.033, 2.034, 2.035, 2.036], "ωB97M-V_bond_orders": [0.27, 0.26, 0.27, 0.27, 0.27, 0.27]}], "ωB97M-V_charges_e": {"Fe": 2.03, "H₂O, on average": 0.16}, "ωB97M-V_spin_on_the_centre": 4.42, "most_positive_proton": {"on": "O", "ωB97M-V_charge_e": 0.46, "B3LYP-D4_bond_length_Å": 0.974}, "ωB97M-V_levels_eV": {"highest filled": -12.939, "lowest empty": -2.692}, "ωB97M-V_dipole_D": 3.85, "ωB97M-V_SMD_solvation_energy_kJ_per_mol": -1959.8, "B3LYP-D4_zero_point_energy_kJ_per_mol": 389.2, "symmetry_number": 24, "searched": {"relaxations by the learned potential": 264, "constitutions ranked by DFT": 7, "forms that DFT began to relax": 4}, "its_clusters_with_outer_waters": [{"hydrogen_bonds_given_to_the_outer_waters": 12, "hydrogen_bonds_taken_from_them": 2, "ωB97M-V_charge_on_them_e": 1.03, "B3LYP-D4_bonds_to_the_centre_Å": {"H₂O": [2.023, 2.024, 2.038, 2.044, 2.055, 2.057]}, "ωB97M-V_chemical_potential_less_that_with_no_outer_waters_kJ_per_mol": -102.1}, {"hydrogen_bonds_given_to_the_outer_waters": 12, "hydrogen_bonds_taken_from_them": 1, "ωB97M-V_charge_on_them_e": 1.04, "B3LYP-D4_bonds_to_the_centre_Å": {"H₂O": [2.01, 2.022, 2.025, 2.03, 2.066, 2.083]}, "ωB97M-V_chemical_potential_less_that_with_no_outer_waters_kJ_per_mol": -101.3}, {"hydrogen_bonds_given_to_the_outer_waters": 12, "hydrogen_bonds_taken_from_them": 1, "ωB97M-V_charge_on_them_e": 1.06, "B3LYP-D4_bonds_to_the_centre_Å": {"H₂O": [2.021, 2.022, 2.025, 2.046, 2.066, 2.074]}, "ωB97M-V_chemical_potential_less_that_with_no_outer_waters_kJ_per_mol": -102.6}]}, {"species": "CHO₂⁻", "spin": "singlet", "ωB97M-V_most_negative_donor's_charge_e": -0.79, "ωB97M-V_levels_eV": {"highest filled": -9.673, "lowest empty": 1.346}, "ωB97M-V_dipole_D": 2.6, "ωB97M-V_SMD_solvation_energy_kJ_per_mol": -293.4, "B3LYP-D4_zero_point_energy_kJ_per_mol": 53.9, "symmetry_number": 2, "searched": {"relaxations by the learned potential": 132, "constitutions ranked by DFT": 1, "forms that DFT began to relax": 1}, "its_clusters_with_outer_waters": [{"hydrogen_bonds_given_to_the_outer_waters": 0, "hydrogen_bonds_taken_from_them": 5, "ωB97M-V_charge_on_them_e": -0.35, "ωB97M-V_chemical_potential_less_that_with_no_outer_waters_kJ_per_mol": -6.1}, {"hydrogen_bonds_given_to_the_outer_waters": 0, "hydrogen_bonds_taken_from_them": 4, "ωB97M-V_charge_on_them_e": -0.31, "ωB97M-V_chemical_potential_less_that_with_no_outer_waters_kJ_per_mol": -7.2}, {"hydrogen_bonds_given_to_the_outer_waters": 0, "hydrogen_bonds_taken_from_them": 5, "ωB97M-V_charge_on_them_e": -0.34, "ωB97M-V_chemical_potential_less_that_with_no_outer_waters_kJ_per_mol": -8.3}]}, {"species": "[Fe(CH₂O₂)(OH)(H₂O)₄]²⁺", "spin": "sextet", "spins_tried": ["sextet"], "ωB97M-V_⟨S²⟩": 8.756, "coordination_number": 6, "shape": "octahedral", "opposite_each_other": ["H₂O and H₂O", "H₂O and OH", "H₂O and carboxyl O of CH₂O₂"], "bonds_to_the_centre": [{"donor": "carboxyl O of CH₂O₂", "B3LYP-D4_lengths_Å": [2.071], "ωB97M-V_bond_orders": [0.24]}, {"donor": "OH", "B3LYP-D4_lengths_Å": [1.866], "ωB97M-V_bond_orders": [0.58]}, {"donor": "H₂O", "B3LYP-D4_lengths_Å": [2.073, 2.079, 2.092, 2.108], "ωB97M-V_bond_orders": [0.23, 0.23, 0.22, 0.18]}], "ωB97M-V_charges_e": {"Fe": 1.94, "CH₂O₂": 0.02, "H₂O, on average": 0.13, "OH": -0.49}, "ωB97M-V_spin_on_the_centre": 4.34, "the_ligands'_movable_protons_are_on": {"carboxyl O": 1}, "most_positive_proton": {"on": "O", "ωB97M-V_charge_e": 0.451, "B3LYP-D4_bond_length_Å": 0.973}, "ωB97M-V_levels_eV": {"highest filled": -11.545, "lowest empty": -1.889}, "ωB97M-V_dipole_D": 12.0, "ωB97M-V_SMD_solvation_energy_kJ_per_mol": -919.3, "B3LYP-D4_zero_point_energy_kJ_per_mol": 384.5, "symmetry_number": 1, "searched": {"relaxations by the learned potential": 528, "constitutions ranked by DFT": 43, "forms that DFT began to relax": 16}, "other_forms": [{"form": "[Fe(CHO₂)(H₂O)₅]²⁺", "spin": "sextet", "shape": "octahedral", "donors": {"carboxyl O of CHO₂": 1, "H₂O": 5}, "free_energy_above_it_with_no_outer_waters_kJ_per_mol": {"ωB97M-V": -3.5, "PBE0-D3(BJ)": -3.6, "r²SCAN-D4": -2.2, "LC-ωPBE-D3(BJ)": -1.8}}], "B3LYP-D4_harmonic_wavenumbers_cm⁻¹": "48 79 86 92 104 138 145 150 160 168 174 180 207 212 241 266 278 297 308 346 346 372 395 414 418 438 564 614 624 629 636 649 728 1022 1086 1316 1400 1474 1568 1570 1573 1578 1637 2522 3149 3721 3722 3725 3733 3774 3800 3801 3802 3810", "B3LYP-D4_atoms_Å": "Fe 0.000 0.000 0.000; O 0.590 -1.492 1.310; C 0.701 -2.715 1.098; O 0.488 -3.287 -0.034; H 1.001 -3.389 1.917; O -2.000 -0.223 0.520; O 1.974 0.520 -0.366; O -0.556 1.726 -1.045; O -0.087 -1.238 -1.393; O 0.149 1.237 1.701; H -0.289 2.104 1.663; H -2.453 0.530 0.937; H -1.455 1.735 -1.417; H 2.301 1.361 -0.002; H -0.740 -1.168 -2.110; H 2.285 0.468 -1.286; H -0.070 0.853 2.567; H 0.218 -2.577 -0.739; H -2.601 -0.571 -0.162; H 0.041 2.008 -1.759", "its_clusters_with_outer_waters": [{"its_form_in_this_cluster": {"form": "[Fe(CHO₂)(H₂O)₅]²⁺", "spin": "sextet", "shape": "octahedral", "donors": {"carboxyl O of CHO₂": 1, "H₂O": 5}}, "hydrogen_bonds_given_to_the_outer_waters": 9, "hydrogen_bonds_taken_from_them": 1, "ωB97M-V_charge_on_them_e": 0.79, "B3LYP-D4_bonds_to_the_centre_Å": {"carboxyl O of CHO₂": [2.004], "H₂O": [1.988, 2.031, 2.044, 2.066, 2.073]}, "ωB97M-V_chemical_potential_less_that_with_no_outer_waters_kJ_per_mol": -77.9}], "the_first_cluster's_B3LYP-D4_atoms_Å": "Fe 0.000 0.000 0.000; O 0.480 -1.603 1.103; C 0.739 -2.820 0.790; O 0.608 -3.320 -0.339; H 1.103 -3.448 1.630; O -1.928 -0.080 0.737; O 1.917 0.158 -0.651; O -0.535 1.590 -1.169; O -0.527 -1.277 -1.545; O 0.477 1.228 1.489; H 0.123 2.163 1.495; H -2.252 0.719 1.241; H -1.487 1.653 -1.478; H 2.500 0.844 -0.210; H -0.288 -1.014 -2.482; H 2.213 0.032 -1.594; H 0.624 0.921 2.429; H -0.110 -2.158 -1.326; H -2.618 -0.360 0.089; H 0.040 1.799 -1.954; O 3.492 1.925 0.560; H 3.269 2.066 1.511; H 3.413 2.802 0.154; O 2.896 2.379 3.254; H 3.674 2.391 3.833; H 2.283 1.715 3.643; O 0.920 2.066 -3.370; H 1.039 2.961 -3.722; H 1.806 1.654 -3.353; O -1.583 1.360 4.735; H -2.017 1.571 3.875; H -2.133 0.668 5.134; O -2.594 2.033 2.229; H -3.486 2.410 2.183; H -1.971 2.761 1.991; O 0.894 0.600 4.008; H 1.030 -0.343 4.183; H -0.006 0.827 4.372; O -3.307 -0.972 -1.412; H -3.955 -1.686 -1.502; H -2.432 -1.346 -1.649; O 1.364 4.680 3.208; H 1.073 4.875 4.112; H 1.952 3.890 3.290; O -0.514 3.678 1.579; H 0.120 4.140 2.195; H -0.480 4.155 0.736; O 2.701 -0.117 -3.181; H 3.518 -0.603 -3.373; H 1.983 -0.572 -3.667; O 0.075 -0.526 -4.014; H 0.095 0.452 -4.044; H -0.501 -0.815 -4.739; O -3.031 1.690 -2.050; H -3.313 0.761 -1.889; H -3.608 2.232 -1.490"}], "run_times": ["a search by a learned potential (OrbMol-v2, with a cheap continuum), with single points by B3LYP-D4 in C-PCM water in PySCF, 3 runs (3 to 22 atoms): 18 to 140 s each on 8 vCPUs (AMD EPYC, Intel Xeon).", "relaxation of the likeliest forms by B3LYP-D4 in C-PCM water, in PySCF, 3 runs (20 to 23 atoms): 554 to 850 s each on 8 vCPUs (AMD EPYC).", "a search by a learned potential (OrbMol-v2, with a cheap continuum), with single points and forces by B3LYP-D4 in C-PCM water in PySCF, 3 runs (22 to 23 atoms): 166 to 740 s each on 8 vCPUs (AMD EPYC, Intel Xeon).", "relaxation of the likeliest forms by B3LYP-D4 in C-PCM water, in PySCF, 2 runs (3 to 4 atoms): 17 to 28 s each on 4 vCPUs (AMD EPYC).", "vibrations by B3LYP-D4 in C-PCM water, in PySCF, 2 runs (3 to 4 atoms): 5 to 17 s each on 4 vCPUs (AMD EPYC).", "def2-TZVPD single points in PySCF, in four functionals in SMD water, and in ωB97M-V also in C-PCM and a vacuum, 10 runs (3 to 23 atoms): 11 to 1,108 s each on 4 vCPUs (AMD EPYC).", "vibrations by B3LYP-D4 in C-PCM water, in PySCF, 3 runs (19 to 20 atoms): 302 to 572 s each on 16 vCPUs (AMD EPYC).", "a search of outer waters by a learned potential (OrbMol-v2, with a cheap continuum), 8 runs (40 to 56 atoms): 508 to 1,233 s each on 32 vCPUs (AMD EPYC).", "relaxation with outer waters by B3LYP-D4 in C-PCM water, in PySCF, 8 runs (40 to 56 atoms): 294 to 1,513 s each on 16 vCPUs (AMD EPYC, Intel Xeon).", "vibrations with outer waters by B3LYP-D4 in C-PCM water, in PySCF, 16 runs (40 to 56 atoms): 761 to 2,794 s each on 32 vCPUs (AMD EPYC, Intel Xeon).", "def2-TZVPD single points in PySCF, in three functionals in SMD water, 3 runs (55 atoms): 1,292 to 1,897 s each on 16 vCPUs (AMD EPYC).", "def2-TZVPD single points in PySCF, in three functionals in SMD water, 3 runs (40 atoms): 764 to 942 s each on 8 vCPUs (AMD EPYC).", "a search by a learned potential (OrbMol-v2, with a cheap continuum and a closed-shell stand-in for the centre), with single points and forces by B3LYP-D4 in C-PCM water in PySCF (20 atoms): 505 s on 8 vCPUs (AMD EPYC).", "def2-TZVPD single points in PySCF, in three functionals in SMD water, 2 runs (56 atoms): 1,080 to 1,782 s each on 32 vCPUs (AMD EPYC).", "ωB97M-V/def2-QZVPPD single point in SMD water, in PySCF, 2 runs (19 to 20 atoms): 267 to 351 s each on 8 vCPUs (AMD EPYC).", "ωB97M-V/def2-QZVPPD single point in SMD water, in PySCF, 2 runs (3 to 4 atoms): 8 to 15 s each on 4 vCPUs (AMD EPYC, Intel Xeon)."]}